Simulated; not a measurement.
{"material": "amorphous Ta₀.₆Mg₀.₄O₁.₉ on GaN", "family": "amorphous insulators on GaN and silicon carbide", "design": {"channel": "GaN", "host": "Ta", "guest": "Mg", "share": 0.4, "nitrogen": 0}, "what": "one cell of amorphous Ta₀.₆Mg₀.₄O₁.₉", "formula": "Mg15Ta22O70", "method": "Quenched from the melt with the learned potential PET-MAD, which also gave the vibrations, and relaxed with its cell in r²SCAN (our DFT code). The gap with vibrations is from one snapshot, so its difference from the gap at rest is noisy. A gap is at Γ. It passes over one filled level for every 20 anions, and up to as many empty ones that are spread over fewer than ten atoms. The optical permittivity is from r²SCAN in VASP.", "check_against_measurements": {"summary": "Barriers for holes were compared with 18 photoemission values from three groups, mostly of simple oxides on GaN. A change of insulator within one group's values was 0.63 eV off, against 1.03 eV for predicting no change, but among the metal oxides alone it was hardly better than predicting no change. Barriers for electrons failed the same check (1.6 eV off, no better than no change), and oxynitrides, the interface's own dipole and the other properties are unchecked.", "properties": {"barrier for holes": {"bar": "missed, with an error in a change of 0.63 eV, where 0.5 was allowed and predicting no change gives 1.03", "least_change_taken_as_resolved": "0.65 eV"}}, "failed": {"barrier for electrons": "an error in a change of 1.63 eV, against a bar of 0.50 and 1.60 for predicting no change"}}, "known_limit": "Against 12 measured cases on GaN and SiC, ten of this method's conduction edges were within about 0.8 eV, as often high as low. MgO's was about 3 eV too low, and that of an oxide of Al and Ti 1.5 eV too high. So a change in the barrier for electrons between insulators was no better than predicting none.", "caveats": ["By our own rule, a cell is partly crystallised if its cations' strongest Bragg peak is over half a perfect crystal's. Glassy ones have 0.15 to 0.4 of it, and some lie between.", "The hybrid's gaps of these glasses can miss those of real films by about 2 eV either way. Silica's is 9.9 eV against a measured 8.9 (Afanas'ev and Stesmans, 2000), and MgO's barriers on GaN are 2.3 eV for holes and 0.1 for electrons, against a measured 1.2 and 2.8 (Supardan and colleagues, 2019)."], "quench_ps": 14.1, "partly_crystallised": false, "density_g_cm3": 6.256, "optical_permittivity_zz": 3.57, "gap_ev": {"r2scan": 4.107, "hse06": 5.186, "dielectric_dependent_pbe0": 6.239, "dielectric_dependent_pbe0_with_vibrations": 6.437}, "cations": {"Mg": {"anions_around": 4.8, "median_bond_angstrom": 2.033}, "Ta": {"anions_around": 5.5, "median_bond_angstrom": 1.949}}, "largest_force_left_ev_angstrom": 0.043, "structure_from_learned_potential": {"lattice_angstrom": [[11.328, 0.0, 0.0], [0.0, 11.328, 0.0], [0.0, 0.0, 11.328]], "sites_fractional": [["Mg", 0.5023, 0.2816, 0.281], ["O", 0.9925, 0.5145, 0.8544], ["O", 0.2651, 0.4887, 0.9958], ["Mg", 0.0115, 0.3838, 0.1883], ["O", 0.6677, 0.052, 0.08], ["O", 0.8664, 0.1555, 0.4565], ["O", 0.0115, 0.2603, 0.6974], ["Ta", 0.3894, 0.3762, 0.0397], ["O", 0.4966, 0.8825, 0.1839], ["O", 0.4889, 0.3004, 0.4588], ["O", 0.8171, 0.6038, 0.4199], ["O", 0.3723, 0.6798, 0.8765], ["O", 0.9978, 0.9534, 0.441], ["O", 0.1616, 0.06, 0.0608], ["Ta", 0.1154, 0.067, 0.4057], ["Mg", 0.4387, 0.2332, 0.7785], ["Ta", 0.401, 0.9779, 0.2903], ["O", 0.2635, 0.6508, 0.4374], ["Mg", 0.3345, 0.5693, 0.2743], ["Ta", 0.8455, 0.8835, 0.1942], ["O", 0.2357, 0.0109, 0.304], ["Mg", 0.4564, 0.5492, 0.7943], ["Ta", 0.0115, 0.6828, 0.8004], ["O", 0.7314, 0.2554, 0.6665], ["O", 0.2662, 0.1924, 0.699], ["O", 0.6905, 0.221, 0.2813], ["O", 0.7376, 0.8071, 0.1015], ["Ta", 0.4605, 0.4382, 0.5395], ["O", 0.8766, 0.3976, 0.3107], ["O", 0.0922, 0.3006, 0.0522], ["O", 0.3733, 0.5916, 0.6313], ["O", 0.4772, 0.1085, 0.3447], ["Ta", 0.8107, 0.9899, 0.5056], ["Mg", 0.4773, 0.8232, 0.8286], ["O", 0.0364, 0.1361, 0.263], ["Ta", 0.8538, 0.5223, 0.9577], ["O", 0.5862, 0.2059, 0.8805], ["O", 0.8189, 0.8285, 0.5407], ["O", 0.6369, 0.6836, 0.2637], ["Ta", 0.2092, 0.5739, 0.5668], ["Mg", 0.4206, 0.7438, 0.5266], ["O", 0.9236, 0.9974, 0.1127], ["Mg", 0.5365, 0.1394, 0.5079], ["Ta", 0.5562, 0.7445, 0.1272], ["Ta", 0.6461, 0.5862, 0.4006], ["Ta", 0.5424, 0.1168, 0.0154], ["O", 0.6608, 0.0259, 0.528], ["Mg", 0.1287, 0.4138, 0.9143], ["O", 0.5415, 0.2769, 0.0995], ["O", 0.1165, 0.6903, 0.9422], ["Ta", 0.7103, 0.7152, 0.6579], ["Ta", 0.0239, 0.1515, 0.0807], ["Mg", 0.8477, 0.1388, 0.2807], ["O", 0.8812, 0.2475, 0.1381], ["Ta", 0.8744, 0.2483, 0.5989], ["O", 0.4671, 0.5573, 0.4085], ["O", 0.8847, 0.0535, 0.6571], ["O", 0.9609, 0.5173, 0.0886], ["O", 0.0064, 0.8583, 0.8057], ["O", 0.3921, 0.858, 0.672], ["O", 0.2178, 0.0035, 0.5412], ["O", 0.1975, 0.416, 0.756], ["O", 0.4547, 0.0993, 0.6535], ["O", 0.5724, 0.7592, 0.964], ["O", 0.6357, 0.4491, 0.2936], ["O", 0.9856, 0.1215, 0.9145], ["O", 0.8696, 0.4006, 0.5415], ["O", 0.0381, 0.6481, 0.4882], ["O", 0.6549, 0.8297, 0.7543], ["Ta", 0.1674, 0.3068, 0.6385], ["O", 0.6344, 0.4765, 0.5355], ["O", 0.1206, 0.2104, 0.4865], ["Ta", 0.9634, 0.5062, 0.4379], ["O", 0.4159, 0.8726, 0.4092], ["O", 0.9497, 0.7695, 0.2531], ["O", 0.7656, 0.4282, 0.8495], ["O", 0.083, 0.4494, 0.5498], ["O", 0.287, 0.4083, 0.5364], ["O", 0.8462, 0.6826, 0.926], ["O", 0.7982, 0.9644, 0.8846], ["O", 0.2124, 0.6498, 0.1692], ["O", 0.4276, 0.6424, 0.1273], ["O", 0.135, 0.6648, 0.6957], ["O", 0.3742, 0.3967, 0.2073], ["O", 0.6076, 0.7137, 0.5193], ["Mg", 0.6409, 0.356, 0.9498], ["Ta", 0.2991, 0.9987, 0.9866], ["O", 0.6287, 0.5956, 0.7352], ["O", 0.067, 0.4992, 0.3063], ["O", 0.4915, 0.389, 0.701], ["O", 0.4974, 0.4548, 0.9429], ["Mg", 0.0471, 0.6335, 0.1913], ["O", 0.791, 0.9696, 0.3259], ["Ta", 0.2683, 0.6689, 0.0089], ["Mg", 0.953, 0.7804, 0.4358], ["Ta", 0.9293, 0.0041, 0.813], ["Mg", 0.7274, 0.815, 0.923], ["O", 0.4607, 0.993, 0.9129], ["O", 0.3515, 0.2421, 0.9495], ["O", 0.7365, 0.4456, 0.0683], ["O", 0.2438, 0.9972, 0.8246], ["Mg", 0.6795, 0.4227, 0.6973], ["O", 0.2916, 0.8446, 0.0321], ["O", 0.3947, 0.0695, 0.1147], ["Ta", 0.3186, 0.0073, 0.6707], ["Ta", 0.7495, 0.357, 0.2161], ["O", 0.8729, 0.6716, 0.6993]]}, "structure_after_r2scan": {"lattice_angstrom": [[11.318, -0.006, -0.063], [-0.006, 11.379, 0.06], [-0.063, 0.06, 11.265]], "sites_fractional": [["Mg", 0.5036, 0.2808, 0.2833], ["O", 0.9938, 0.5151, 0.8531], ["O", 0.2657, 0.49, 0.9956], ["Mg", 0.0115, 0.3826, 0.1902], ["O", 0.6697, 0.0529, 0.0844], ["O", 0.8654, 0.1534, 0.4541], ["O", 0.0118, 0.2577, 0.6955], ["Ta", 0.3902, 0.3775, 0.0395], ["O", 0.4953, 0.8824, 0.1853], ["O", 0.4871, 0.3008, 0.4611], ["O", 0.8149, 0.6007, 0.4225], ["O", 0.3723, 0.6807, 0.8775], ["O", 0.0009, 0.9546, 0.4423], ["O", 0.1615, 0.0654, 0.059], ["Ta", 0.116, 0.0693, 0.4051], ["Mg", 0.4385, 0.2342, 0.7781], ["Ta", 0.4017, 0.9804, 0.2916], ["O", 0.2634, 0.6519, 0.4384], ["Mg", 0.3356, 0.5679, 0.2745], ["Ta", 0.8478, 0.8822, 0.1927], ["O", 0.2368, 0.0169, 0.3034], ["Mg", 0.4581, 0.5513, 0.7951], ["Ta", 0.0124, 0.6832, 0.8002], ["O", 0.7279, 0.2529, 0.6607], ["O", 0.2679, 0.1921, 0.6982], ["O", 0.6881, 0.2238, 0.2859], ["O", 0.7385, 0.8062, 0.1004], ["Ta", 0.4589, 0.4383, 0.5403], ["O", 0.8758, 0.3996, 0.308], ["O", 0.0897, 0.3015, 0.0529], ["O", 0.3748, 0.5908, 0.6319], ["O", 0.4794, 0.1083, 0.3482], ["Ta", 0.8109, 0.987, 0.504], ["Mg", 0.4763, 0.8263, 0.829], ["O", 0.0326, 0.1368, 0.2615], ["Ta", 0.8549, 0.5206, 0.9558], ["O", 0.5856, 0.2065, 0.8819], ["O", 0.821, 0.8257, 0.537], ["O", 0.6389, 0.6867, 0.2643], ["Ta", 0.2072, 0.5747, 0.5674], ["Mg", 0.4191, 0.7448, 0.5284], ["O", 0.9287, 0.9919, 0.1083], ["Mg", 0.5419, 0.1414, 0.5119], ["Ta", 0.5568, 0.7474, 0.1271], ["Ta", 0.6449, 0.5856, 0.3998], ["Ta", 0.5436, 0.1171, 0.0177], ["O", 0.661, 0.0212, 0.5265], ["Mg", 0.1287, 0.4141, 0.9149], ["O", 0.544, 0.2772, 0.1006], ["O", 0.116, 0.6902, 0.9446], ["Ta", 0.7108, 0.7127, 0.656], ["Ta", 0.0212, 0.1523, 0.0795], ["Mg", 0.8412, 0.1378, 0.2784], ["O", 0.8753, 0.2467, 0.1357], ["Ta", 0.8724, 0.2437, 0.5973], ["O", 0.4659, 0.5557, 0.4071], ["O", 0.8829, 0.0516, 0.6566], ["O", 0.9621, 0.5153, 0.088], ["O", 0.0017, 0.8567, 0.8085], ["O", 0.392, 0.8594, 0.6729], ["O", 0.2192, 0.0058, 0.5415], ["O", 0.1989, 0.4131, 0.7575], ["O", 0.4573, 0.0999, 0.6554], ["O", 0.5715, 0.7632, 0.9629], ["O", 0.6353, 0.451, 0.292], ["O", 0.9791, 0.124, 0.9142], ["O", 0.8711, 0.3952, 0.5379], ["O", 0.0389, 0.6464, 0.4888], ["O", 0.6565, 0.8268, 0.7506], ["Ta", 0.1666, 0.3064, 0.6388], ["O", 0.6338, 0.476, 0.536], ["O", 0.1207, 0.2121, 0.4844], ["Ta", 0.9619, 0.5055, 0.4374], ["O", 0.4135, 0.874, 0.4107], ["O", 0.9517, 0.7688, 0.2548], ["O", 0.7688, 0.4222, 0.8488], ["O", 0.0825, 0.4499, 0.5517], ["O", 0.2857, 0.4096, 0.5367], ["O", 0.8458, 0.6804, 0.9254], ["O", 0.7931, 0.9648, 0.8828], ["O", 0.2135, 0.648, 0.1705], ["O", 0.4286, 0.6441, 0.1268], ["O", 0.1373, 0.6654, 0.6976], ["O", 0.3759, 0.3959, 0.2076], ["O", 0.6058, 0.7122, 0.5177], ["Mg", 0.6413, 0.3558, 0.9496], ["Ta", 0.2973, 0.0002, 0.9873], ["O", 0.6311, 0.5935, 0.7363], ["O", 0.0673, 0.4987, 0.3076], ["O", 0.4932, 0.3893, 0.7028], ["O", 0.4991, 0.456, 0.9438], ["Mg", 0.0473, 0.6332, 0.1904], ["O", 0.7933, 0.969, 0.323], ["Ta", 0.2697, 0.6699, 0.0104], ["Mg", 0.961, 0.7833, 0.4374], ["Ta", 0.9261, 0.003, 0.8149], ["Mg", 0.7283, 0.8126, 0.9211], ["O", 0.4588, 0.9957, 0.9139], ["O", 0.3523, 0.2453, 0.949], ["O", 0.735, 0.4492, 0.0669], ["O", 0.2416, 0.9973, 0.8246], ["Mg", 0.6802, 0.4198, 0.6967], ["O", 0.2879, 0.8462, 0.0335], ["O", 0.3956, 0.0713, 0.1159], ["Ta", 0.3202, 0.0093, 0.6718], ["Ta", 0.7472, 0.3576, 0.2147], ["O", 0.8748, 0.6697, 0.6971]]}, "run_times": ["r²SCAN and HSE06 on the channel's crystal in our DFT code (4 atoms): 11 s on 16 vCPUs (Intel Xeon).", "melt, quench and vibrations of the glass with PET-MAD, 6 runs (107 atoms): 2,184 to 2,443 s each on 4 vCPUs (AMD EPYC).", "r²SCAN relaxation of the glass in our DFT code, 6 runs (107 atoms): 145 to 549 s each on 16 vCPUs (AMD EPYC, Intel Xeon).", "levels of the glass in our DFT code, once with HSE06 and twice with dielectric-dependent PBE0, 6 runs (107 atoms): 219 to 254 s each on 16 vCPUs (AMD EPYC).", "melt and quench of the insulator on the channel with PET-MAD, 10 runs (293 atoms): 754 to 2,366 s each on 16 vCPUs (AMD EPYC, Intel Xeon).", "r²SCAN relaxation of the stack in our DFT code, 10 runs (383 atoms): 491 to 1,265 s each on 16 vCPUs (AMD EPYC, Intel Xeon)."]}